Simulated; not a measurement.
{"formula": "Ca4Ag3Sn", "space_group": "Pmm2", "property": "Mössbauer parameters", "of": {"nucleus": "119Sn"}, "method": {"name": "r²SCAN", "program": "dft", "known_error": "In our tests its isomer shifts missed 27 measured ones by 0.12 mm/s on average, and its splittings were typically a quarter off, and too large for tin(II)."}, "notes": ["The parameters are for atoms at rest. Velocities are for the γ ray of 23.87 keV. The splitting has the sign of eQVzz, for the excited level's tabulated quadrupole moment Q of −132 mb (Stone, IAEA, INDC(NDS)-0833, 2021).", "The isomer shift is against CaSnO₃ or SnO₂, from the density at the nucleus by a straight line that is fitted to the measured shifts of 27 sites. How well it ranks similar crystals hasn't been tested.", "Spin–orbit coupling is left out, which can move the gradients at and beside Sn. In our tests it moved some heavy elements' by next to nothing, and Bi's in Bi₂Se₃ by over half."], "caution": "The crystal's structure or ground state is in some doubt; see the notes after the results.", "values": {"sites": {"Sn": {"isomer_shift_mm_per_s": 2.01, "quadrupole_splitting_mm_per_s": -1.16, "Vzz_1e21_V_per_m2": 13.8, "asymmetry": 0.28, "Vzz_axis": "along a"}}}, "structure": {"cell": {"a": 4.017, "b": 4.761, "c": 11.496}, "sites": [["Ca", "1a", 0, 0, 0], ["Ca", "1b", 0, 0.5, 0.2909], ["Ca", "1c", 0.5, 0, 0.5013], ["Ca", "1d", 0.5, 0.5, 0.7827], ["Ag", "1a", 0, 0, 0.7133], ["Ag", "1b", 0, 0.5, 0.5728], ["Ag", "1c", 0.5, 0, 0.2197], ["Sn", "1d", 0.5, 0.5, 0.0663]], "relaxed_in": "r²SCAN", "starting_structure": "a calculated one from the Alexandria database"}, "ground_state": {"method": "r²SCAN", "program": "dft", "energy_above_hull_meV_per_atom": 64, "magnetic_order": "none"}, "notes_on_the_results": {"notes": ["By Löwdin's projections, Sn's valence shell holds 1.50 s and 3.49 p electrons, of which the p orbital along the axis of Vzz holds 1.02 electrons, and the two across it 1.23 each on average. These counts move charge from anions to cations, so they compare only between sites with like neighbours, and to about 0.03 electron. In our tests such counts followed large changes of a gradient, but not always those of about 10%. In a few test crystals an s electron was worth about +3.6 mm/s of shift, and a p electron −0.4.", "The remaining notes are on the crystal's structure and ground state.", "Another structure of this formula, one from Alexandria in space group R-3m, lies 29 meV per atom below the crystal."]}, "run_times": {"this_property": ["r²SCAN single point with electric field gradients, 2 runs (8 atoms): 22 s (864 k-points) and 31 s (1,680 k-points) on 16 vCPUs (AMD EPYC).", "r²SCAN single point (8 atoms, 378 k-points): 83 s on 4 vCPUs (Intel Xeon).", "Together these used 20 vCPU-minutes."]}}